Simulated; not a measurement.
{"formula": "Ba2Zn(BO3)2", "space_group": "C2/m", "property": "lattice thermal conductivity", "of": {"temperature_K": 300}, "method": {"name": "harmonic phonons by finite displacements in r²SCAN", "program": "Our DFT code for the forces and phonopy 4.13 for the interpolation, with our own scripts for the force constants and sums", "known_error": "In our tests of r²SCAN, 11 of 136 crystals with a measured structure had an imaginary mode, and in 7 crystals whose lowest mode was at 20i to 73i cm⁻¹, VASP's lay within 9 cm⁻¹ of it."}, "notes": ["Wavevectors q are in the reciprocal axes of the conventional cell.", "The remaining notes are on the crystal's structure and ground state.", "The gap in r²SCAN is typically 20 to 30% too narrow, by our tests."], "caution": "Some of these results are doubtful; see the notes after them.", "values": {"conductivity_W_per_m_K": null}, "structure": {"cell": {"a": 9.507, "b": 5.258, "c": 6.246, "beta": 117.12}, "sites": [["Ba", "4i", 0.2132, 0, 0.6782], ["Zn", "2a", 0, 0, 0], ["B", "4i", 0.4292, 0, 0.2275], ["O", "4i", 0.2743, 0, 0.1883], ["O", "8j", 0.0084, 0.2721, 0.247]], "relaxed_in": "r²SCAN", "starting_structure": "a calculated one from the Alexandria database"}, "ground_state": {"method": "r²SCAN", "program": "our DFT code", "energy_above_hull_meV_per_atom": 19, "magnetic_order": "none"}, "notes_on_the_results": {"notes": ["No conductivity was calculated, since the Boltzmann equation needs every phonon to be real.", "There are imaginary modes at 1 of the 6 wavevectors that were calculated. The lowest calculated mode is 25i cm⁻¹ at q = (1, 0, 1/2). It has 52% of its kinetic energy on Zn and 44% on Ba. Zn moves furthest. So the crystal would distort at 0 K, unless zero-point motion prevents it. Heat can make such a structure stable, which harmonic phonons can't show.", "The remaining notes are on the crystal's structure and ground state.", "The crystal lies 19 meV per atom above another structure of this formula, in space group Pca2_1."]}, "run_times": {"this_property": ["Our DFT code, r²SCAN single point, 92 runs: from 14 s (11 atoms, 96 k-points) to 41 s (22 atoms, 48 k-points) on 4 vCPUs (Intel Xeon), summing to 44 min.", "Our DFT code, r²SCAN DFPT permittivity and Born charges with their ground state (11 atoms, 72 k-points, further k-points of its own for the field's response): 17 s on 16 vCPUs (Intel Xeon).", "phonopy, phonon spectrum and thermal properties from given force constants (11 atoms): 5 s on 4 vCPUs (AMD EPYC).", "phonopy, phonon density of states from given force constants (11 atoms): 3 s on 4 vCPUs (AMD EPYC).", "Together these used 3.0 vCPU-hours."]}}